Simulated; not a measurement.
{"formula": "Sc3Ag4Al4", "space_group": "Immm", "property": "orbital make-up of the electronic states", "method": {"name": "r²SCAN, with Löwdin's projections of the states", "program": "our DFT code", "known_error": "In our tests on 61 crystals, our DFT code and VASP agreed within 0.05 eV on a centre and 1 point on a share nine times in ten, but another choice of orbitals often changes a share by 10 to 60% of itself, and typically moves a centre by 0.1 eV, or by 0.3 for an early metal's d and 0.7 for a metal's p."}, "notes": ["Our DFT code projects the states on free atoms' orbitals, made orthogonal by Löwdin's method, and our own script averages over energy, so counts and shares are approximate.", "A shell's centre is the mean energy of the middle 80% of its filled states, over all its element's atoms, and its marks are the means around their 10% and 90% points. Its count includes its share of the bonds, so a formally empty shell has one too.", "Energies are from the Fermi level, and states are counted down to −12 eV, or −17 for Sc 3d and Al 3p. A shell may have gaps between its marks, so its centre is a mean and needn't be a level. Weight in a distant band can pull a mark far out, and the centre too.", "Densities of states are of both spins, and are converged to about 5%, except beside narrow peaks and in dips. Those at the Fermi level are averaged over about 0.1 eV, so beside a steep edge they take in its tail.", "The rest of the states lies in shells that aren't named, such as most elements' outer s, or in no orbital, as between the atoms. Most metals' empty p shells aren't projected on, so their neighbours' counts and shares take in part of that weight.", "The d shell of Sc is wide enough to take in part of the neighbours' states, so its weight in the filled states and at the Fermi level can be too high."], "structure": {"cell": {"a": 3.201, "b": 4.528, "c": 27.87}, "sites": [["Sc", "2a", 0, 0, 0], ["Sc", "4j", 0.5, 0, 0.3595], ["Ag", "4i", 0, 0, 0.2658], ["Ag", "4j", 0.5, 0, 0.0923], ["Al", "4i", 0, 0, 0.4533], ["Al", "4j", 0.5, 0, 0.1849]], "relaxed_in": "r²SCAN", "starting_structure": "a calculated one from the Alexandria database"}, "values": {"filled_shells": {"Sc 3d": {"electrons_per_atom": 1.9, "centre_eV": -1.7, "lower_mark_eV": -5.4, "upper_mark_eV": -0.2}, "Ag 4d": {"electrons_per_atom": 9.7, "centre_eV": -5.48, "lower_mark_eV": -6.3, "upper_mark_eV": -4.3}, "Al 3p": {"electrons_per_atom": 2.6, "centre_eV": -2.73, "lower_mark_eV": -6.3, "upper_mark_eV": -0.6}}, "states_at_the_fermi_level_per_eV_per_atom": 0.51, "mean_states_per_eV_per_atom_in_ranges_from_the_fermi_level": {"−1.5 to 0 eV": 0.52, "−0.3 to 0 eV": 0.47, "0 to 0.3 eV": 0.57, "0 to 1.5 eV": 0.5}, "shares_at_the_fermi_level_percent": {"Sc 3d": 58, "Al 3p": 22, "Ag 4d": 5, "the rest": 15}, "states_at_the_fermi_level_per_eV_per_atom_of_its_element": {"Sc 3d": 1.09, "Ag 4d": 0.07, "Al 3p": 0.31}}, "ground_state": {"method": "r²SCAN", "program": "our DFT code", "energy_above_hull_meV_per_atom": 36, "magnetic_order": "none"}, "notes_on_the_results": {"notes": ["Within 1.5 eV of the Fermi level the density of states, per eV and atom and averaged over about 0.1 eV, is highest (0.67) at −1.10 eV. Within 1.5 eV of the Fermi level it is lowest (0.34) at +1.10 eV."]}, "run_times": {"this_property": ["Our DFT code, r²SCAN single point with density of states (11 atoms, 11×11×11 k-mesh, 21×21×21 k-mesh for the density of states): 1.8 min on 16 vCPUs (AMD EPYC)."]}}